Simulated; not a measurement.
{"formula": "B4C", "space_group": "R-3m", "property": "the elastic constants, and the bulk, shear and Young's moduli", "method": {"name": "small strains, starting from the crystal as relaxed in revPBE", "program": "our DFT code", "run_in": "revPBE", "as_run": ["Our DFT code strained the relaxed crystal, in revPBE."], "in_general": "The cell is strained slightly along each independent direction, its atoms are relaxed, and the elastic constants are read from the stresses, in the ground state's own method and magnetic order. The moduli are Hill's means for a dense polycrystal at 0 K. They say how a perfect crystal gives at first, and nothing of when it yields or breaks. Our DFT code, VASP or ABINIT gives the forces and stresses, and our own scripts fit the constants to them. Outside our DFT code they also relax the atoms, and they correct VASP's stress for its cutoff.", "caveats": ["This is the ideal B₁₂(CCC) structure that was first published. Real boron carbide has mostly B₁₁C icosahedra and C–B–C chains, and a model of that is calculated apart."]}, "notes": ["Our DFT code strained the relaxed crystal, in revPBE."], "values": {"bulk_modulus_in_GPa": 220, "shear_modulus_in_GPa": 175, "Young's_modulus_in_GPa": 414}, "structure": {"cell": {"a": 5.668, "c": 12.166}, "sites": [["B", "18h", 0.108, 0.892, 0.3861], ["B", "18h", 0.1659, 0.8341, 0.1405], ["C", "3a", 0, 0, 0], ["C", "6c", 0, 0, 0.1099]], "relaxed_in": "revPBE", "starting_structure": "a calculated one from the Materials Project"}, "notes_on_the_results": {"notes": ["Elastic constants in GPa (atoms relaxed under strains of about 1%, x along a and y in the plane of a and b): C₁₁ = 487, C₁₂ = 108, C₁₃ = 69.3, C₃₃ = 513, C₄₄ = 143, C₁₄ = 16.3.", "A polycrystal, by Hill's mean: bulk modulus 220 GPa, shear modulus 175 GPa, Young's modulus 414 GPa, Poisson's ratio 0.19."]}, "run_times": {"this_calculation": ["Our DFT code, revPBE relaxation in a fixed cell for the elastic constants, 4 runs (15 atoms, 175 k-points, 5 steps): 10 to 25 s each on 16 vCPUs (Intel Xeon), summing to 60 s.", "Our DFT code, revPBE relaxation in a fixed cell for the elastic constants (15 atoms, 175 k-points, 1 step): 5 s on 4 vCPUs (Intel Xeon).", "Together these used 16 vCPU-minutes."]}}